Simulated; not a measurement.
{"formula": "LaEu3Si4", "space_group": "Pmm2", "property": "Mössbauer parameters", "of": {"nucleus": "151Eu"}, "method": {"name": "r²SCAN", "program": "dft", "known_error": "In our tests its isomer shifts missed 26 measured ones by 1.3 mm/s on average, of a range of 14."}, "notes": ["The parameters are for atoms at rest. Velocities are for the γ ray of 21.54 keV. The coupling is eQVzz, for the ground level's tabulated quadrupole moment Q of +903 mb (Stone, IAEA, INDC(NDS)-0833, 2021). A site's number counts its element's sites in the structure's order.", "The isomer shift is against EuF₃, from the density at the nucleus by a straight line that is fitted to the measured shifts of 26 sites. It spreads the shifts of Eu(II) about half as widely again as they are measured. For Eu(III) it has held only in oxides and a fluoride. Beside Cl and Br, r²SCAN left that ion partly divalent, and its shift 4 mm/s too low. We haven't compared this nucleus's calculated couplings with measured ones.", "Spin–orbit coupling is left out, which can move the gradients at and beside Eu. In our tests it moved some heavy elements' by next to nothing, and Bi's in Bi₂Se₃ by over half.", "The gradients are those of the magnetic state, whose order, uneven filling of the orbitals or slight distortion can give a site a gradient or an asymmetry that the structure's symmetry forbids.", "In a metal, Eu that is really trivalent or of intermediate valence can come out too nearly divalent, with a shift that is several mm/s too low.", "Where the asymmetry is near 1, the signs and Vzz's axis say little.", "The remaining notes are on the crystal's structure and ground state.", "r²SCAN puts Eu's filled 4f levels too high, which narrows the gap of a compound of divalent Eu or closes it, and its volume can be 5% too small.", "r²SCAN can choose the wrong magnetic order in a metal."], "structure": {"cell": {"a": 3.958, "b": 4.577, "c": 11.119}, "sites": [["La", "1a", 0, 0, 0], ["Eu", "1b", 0, 0.5, 0.5002], ["Eu", "1c", 0.5, 0, 0.2871], ["Eu", "1d", 0.5, 0.5, 0.781], ["Si", "1a", 0, 0, 0.7079], ["Si", "1b", 0, 0.5, 0.2076], ["Si", "1c", 0.5, 0, 0.5766], ["Si", "1d", 0.5, 0.5, 0.0771]], "relaxed_in": "r²SCAN", "starting_structure": "a guess, made by putting other elements into another crystal's structure, and relaxing or resizing it with learned potentials"}, "values": {"sites": {"Eu1": {"isomer_shift_mm_per_s": -7.7, "quadrupole_coupling_mm_per_s": -4.08, "Vzz_1e21_V_per_m2": -3.25, "asymmetry": 0.53, "Vzz_axis": "along a"}, "Eu2": {"isomer_shift_mm_per_s": -7.8, "quadrupole_coupling_mm_per_s": 1.87, "Vzz_1e21_V_per_m2": 1.49, "asymmetry": 0.81, "Vzz_axis": "along b"}, "Eu3": {"isomer_shift_mm_per_s": -7.4, "quadrupole_coupling_mm_per_s": -5.28, "Vzz_1e21_V_per_m2": -4.2, "asymmetry": 0.77, "Vzz_axis": "along a"}}, "mean_isomer_shift_mm_per_s": -7.6}, "ground_state": {"method": "r²SCAN", "program": "dft", "energy_above_hull_meV_per_atom": 0, "magnetic_order": "ferromagnetic"}, "notes_on_the_results": {"notes": ["No hyperfine field is given, since in our tests at Eu and Gd its contact part was 3 to 8 times the whole measured field."]}, "run_times": {"this_property": ["r²SCAN single point with electric field gradients, 2 runs (8 atoms, spin-polarised): 2.1 min (880 k-points) and 2.7 min (1,950 k-points) on 16 vCPUs."]}}